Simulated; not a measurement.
{"formula": "La2Ni3CuSb4", "space_group": "P-4m2", "property": "orbital make-up of the electronic states", "method": {"name": "r²SCAN, with Löwdin's projections of the states", "program": "our DFT code", "known_error": "In our tests on 61 crystals, our DFT code and VASP agreed within 0.05 eV on a centre and 1 point on a share nine times in ten, but another choice of orbitals often changes a share by 10 to 60% of itself, and typically moves a centre by 0.1 eV, or by 0.3 for an early metal's d and 0.7 for a metal's p."}, "notes": ["Our DFT code projects the states on free atoms' orbitals, made orthogonal by Löwdin's method, and our own script averages over energy, so counts and shares are approximate.", "A shell's centre is the mean energy of the middle 80% of its filled states, over all its element's atoms, and its marks are the means around their 10% and 90% points. Its count includes its share of the bonds, so a formally empty shell has one too.", "Energies are from the Fermi level, and states are counted down to −12 eV, or −17 for La 5d, Sb 5s and Sb 5p. A shell may have gaps between its marks, so its centre is a mean and needn't be a level. Weight in a distant band can pull a mark far out, and the centre too.", "Densities of states are of both spins, and are converged to about 5%, except beside narrow peaks and in dips. Those at the Fermi level are averaged over about 0.1 eV, so beside a steep edge they take in its tail.", "The rest of the states lies in shells that aren't named, such as most elements' outer s, or in no orbital, as between the atoms. Most metals' empty p shells aren't projected on, so their neighbours' counts and shares take in part of that weight.", "The d shell of La is wide enough to take in part of the neighbours' states, so its weight in the filled states and at the Fermi level can be too high.", "The f shell of La is empty in the free atom, so its count is mixed in from other states, and its weight in the filled states and at the Fermi level depends much on the projection.", "These states are calculated without spin–orbit coupling, which would split Sb 5p."], "values": {"filled_shells": {"La 5d": {"electrons_per_atom": 2.3, "centre_eV": -2.85, "lower_mark_eV": null, "upper_mark_eV": -0.5}, "La 4f": {"electrons_per_atom": 0.2, "centre_eV": -1.71, "lower_mark_eV": -4.9, "upper_mark_eV": -0.2}, "Ni 3d": {"electrons_per_atom": 9.0, "centre_eV": -1.95, "lower_mark_eV": -3.4, "upper_mark_eV": -0.9}, "Cu 3d": {"electrons_per_atom": 9.7, "centre_eV": -3.49, "lower_mark_eV": -4.3, "upper_mark_eV": -2.4}, "Sb 5s": {"electrons_per_atom": 1.6, "centre_eV": -10.07, "lower_mark_eV": -11.6, "upper_mark_eV": -5.3}, "Sb 5p": {"electrons_per_atom": 3.6, "centre_eV": -3.76, "lower_mark_eV": -6.1, "upper_mark_eV": -1.1}}, "states_at_the_fermi_level_per_eV_per_atom": 0.31, "mean_states_per_eV_per_atom_in_ranges_from_the_fermi_level": {"−1.5 to 0 eV": 0.82, "−0.3 to 0 eV": 0.4, "0 to 0.3 eV": 0.28, "0 to 1.5 eV": 0.38}, "shares_at_the_fermi_level_percent": {"Ni 3d": 37, "Sb 5p": 28, "La 5d": 18, "La 4f": 5, "Sb 5s": 3, "Cu 3d": 2, "the rest": 7}, "states_at_the_fermi_level_per_eV_per_atom_of_its_element": {"La 5d": 0.28, "La 4f": 0.082, "Ni 3d": 0.39, "Cu 3d": 0.077, "Sb 5s": 0.021, "Sb 5p": 0.22}}, "structure": {"cell": {"a": 4.523, "c": 10.036}, "sites": [["La", "2g", 0, 0.5, 0.2413], ["Ni", "1a", 0, 0, 0], ["Ni", "2g", 0, 0.5, 0.6178], ["Cu", "1b", 0.5, 0.5, 0], ["Sb", "1c", 0.5, 0.5, 0.5], ["Sb", "1d", 0, 0, 0.5], ["Sb", "2g", 0, 0.5, 0.87]], "relaxed_in": "r²SCAN", "starting_structure": "a calculated one from the Alexandria database"}, "ground_state": {"method": "r²SCAN", "program": "our DFT code", "energy_above_hull_meV_per_atom": 8, "magnetic_order": "none"}, "notes_on_the_results": {"notes": ["Part of La 5d lies far down, among the s bands, which pull its lower mark down to −8.3 eV, so that isn't given as a value.", "Within 1.5 eV of the Fermi level the density of states, per eV and atom and averaged over about 0.1 eV, is highest (1.77) at the lower end of that range. Within 1.5 eV of the Fermi level it is lowest (0.27) at +0.15 eV."]}, "run_times": {"this_property": ["Our DFT code, r²SCAN single point with density of states (10 atoms, 256 k-points, 1,575-point k-mesh for the density of states): 40 s on 16 vCPUs (AMD EPYC)."]}}